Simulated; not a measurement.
{"formula": "HgCl", "space_group": "I4/mmm", "property": "the optical frequencies, with the atoms that move in each", "method": {"name": "lattice dynamics at Γ, starting from the crystal as relaxed in LAK", "program": "VASP 6.6.1", "run_in": "LAK", "as_run": ["VASP calculated the vibrations at Γ from displacements in LAK, for the relaxed crystal."], "in_general": "The harmonic frequencies at the zone centre of the primitive cell are calculated in the ground state's own method and magnetic order, for a metal or an insulator. They leave out the longitudinal shift, anharmonicity and the rest of the zone, so they can't show that a crystal is stable. Against 15 or more crystals' measurements, r²SCAN's and HSE06's highest frequency was typically 2 or 3% off, more if soft. Our DFT code gives the force constants, or VASP the forces on displaced atoms, from which our own scripts take them. The scripts impose the crystal's symmetry and the acoustic sum rule, and find the modes."}, "notes": ["VASP calculated the vibrations at Γ from displacements in LAK, for the relaxed crystal."], "values": {"lowest_optical_vibration_at_Γ_in_cm⁻¹": 44, "highest_vibration_at_Γ_without_the_longitudinal_shift_in_cm⁻¹": 255}, "structure": {"cell": {"a": 4.591, "c": 11.162}, "sites": [["Hg", "4e", 0, 0, 0.1166], ["Cl", "4e", 0, 0, 0.3386]], "relaxed_in": "LAK", "starting_structure": "a measured one from the Crystallography Open Database"}, "notes_on_the_results": {"notes": ["Optical vibrations at Γ in cm⁻¹, each with the element that has the largest share of its kinetic energy: 44 (×2, 99% Hg), 73 (×2, 85% Cl), 130 (×2, 99% Cl), 150 (71% Hg), 213 (85% Cl), 255 (71% Cl). In a polar crystal these are the transverse frequencies.", "Each element's frequency in cm⁻¹, if one of its atoms moved in every primitive cell, all in step, with the other atoms held, as a root mean square over sites and directions: Hg 89 and Cl 149. The root mean square of all the frequencies at Γ, with the three acoustic ones as zero, is 123 cm⁻¹."]}, "run_times": {"this_calculation": ["VASP, LAK forces in one displaced cell for Γ phonons, 8 runs (4 atoms, 75 k-points): 25 to 46 s each on 16 vCPUs, summing to 4.9 min."]}}